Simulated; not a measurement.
{"formula": "Li5Mn2Fe3O10", "space_group": "P-1", "property": "Bader charges", "method": {"name": "r²SCAN+U (U = 1.7 eV on Mn and 2.5 eV on Fe), with Bader's analysis of the density", "program": "our DFT code", "known_error": "In our tests on over 100 crystals, our DFT code's and VASP's mean charges of an element differed by 0.01 e in the median, and by about 0.3 e at most, in perchlorates, where our DFT code's match a calculation with all the electrons."}, "notes": ["Sites are numbered by element in the order of the structure's list, and are given only where an element's atoms differ by 0.05 e or more.", "A Bader charge is not an oxidation state: in a salt it's usually smaller, and in an alloy it also counts how the atoms share the space.", "Our own script averages the atoms' charges, and gives any maximum of the density on a bond between two like atoms of a non-metal or metalloid to those atoms.", "The remaining notes are on the crystal's structure and ground state.", "In our tests on oxides, the gap in r²SCAN with a U missed measured ones by 0.5 eV on average, and was about as often too wide as too narrow.", "r²SCAN+U can choose the wrong magnetic order, or give one to a crystal that really has none."], "values": {"mean_charges_e": {"Li": 0.9, "Mn": 1.77, "Fe": 1.88, "O": -1.37}, "charges_of_unlike_sites_e": {"O1": -1.37, "O2": -1.34, "O3": -1.36, "O4": -1.4, "O5": -1.38}, "mean_basin_volumes_Å3": {"Li": 3.0, "Mn": 7.9, "Fe": 7.5, "O": 13.1}}, "structure": {"cell": {"a": 5.042, "b": 5.233, "c": 7.746, "alpha": 105.82, "beta": 102.81, "gamma": 102.14}, "sites": [["Li", "1a", 0, 0, 0], ["Li", "2i", 0.1233, 0.2239, 0.7381], ["Li", "2i", 0.291, 0.5748, 0.0821], ["Mn", "2i", 0.4059, 0.8044, 0.8139], ["Fe", "1f", 0.5, 0, 0.5], ["Fe", "2i", 0.1908, 0.3899, 0.3879], ["O", "2i", 0.0603, 0.5971, 0.8371], ["O", "2i", 0.1707, 0.7806, 0.5624], ["O", "2i", 0.262, 0.0311, 0.2633], ["O", "2i", 0.3654, 0.1997, 0.9642], ["O", "2i", 0.4543, 0.3739, 0.6324]], "relaxed_in": "r²SCAN+U (U = 1.7 eV on Mn and 2.5 eV on Fe)", "starting_structure": "a calculated one from the Materials Project"}, "ground_state": {"method": "r²SCAN+U", "program": "our DFT code", "energy_above_hull_meV_per_atom": 40, "magnetic_order": "antiferromagnetic"}, "run_times": {"this_property": ["Our DFT code, r²SCAN+U single point with Bader charges (40 atoms, 144 k-points, spin-polarised): 65 s on 16 vCPUs (AMD EPYC)."]}}